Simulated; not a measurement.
{"formula": "CuPS3", "space_group": "R-3", "property": "electric field gradients and quadrupole couplings", "method": {"name": "r²SCAN+rVV10", "program": "dft", "known_error": "In our tests on 74 crystals, none a known magnet or with a U, 83 quadrupole couplings lay typically 10% from the measured ones, but small ones can be far off, and in four salts with nearly degenerate d orbitals Fe's Mössbauer splittings were mostly 1.6 to 3 times too large."}, "notes": ["The gradients are for atoms at rest. Vzz is the tensor's principal value of largest size. A coupling is the size of eQVzz/h, for the isotope's tabulated quadrupole moment Q (Stone, IAEA, INDC(NDS)-0833, 2021).", "The gradients are those of the magnetic state, whose order, uneven filling of the orbitals or slight distortion can give a site a gradient or an asymmetry that the structure's symmetry forbids. Where it makes a site's atoms differ, the largest is given. An NQR line leaves out the hyperfine field of that order, which would split it.", "The remaining notes are on the crystal's structure and ground state.", "r²SCAN+rVV10 can give a metal moments that are too large, or that the real one lacks, and can choose the wrong order."], "caution": "Some of these results are doubtful; see the notes after them.", "values": {"sites": {"Cu": {"Vzz_1e21_V_per_m2": -0.36, "asymmetry": 0.0, "Vzz_axis": "along c", "isotope": "63Cu", "quadrupole_coupling_size_MHz": 1.92, "highest_NQR_line_MHz": 0.962}, "P": {"Vzz_1e21_V_per_m2": -1.43, "asymmetry": 0.0}, "S": {"Vzz_1e21_V_per_m2": 15.9, "asymmetry": 0.08, "isotope": "33S", "quadrupole_coupling_size_MHz": 26.7, "highest_NQR_line_MHz": 13.4}}}, "structure": {"cell": {"a": 5.851, "c": 19.111}, "sites": [["Cu", "6c", 0, 0, 0.1668], ["P", "6c", 0, 0, 0.4427], ["S", "18f", -0.0003, 0.337, 0.4186]], "relaxed_in": "r²SCAN+rVV10", "starting_structure": "a calculated one from the Open Quantum Materials Database"}, "ground_state": {"method": "r²SCAN+rVV10", "program": "dft", "energy_above_hull_meV_per_atom": 59, "magnetic_order": "ferromagnetic", "kind_of_order_is_decided_in_this_method": false}, "notes_on_the_results": {"notes": ["By Löwdin's projections, Cu's d orbitals hold 9.58 electrons, and dxy + dx²−y² − (dxz + dyz)/2 − dz² is +0.02, with z along the axis of Vzz. These counts move charge from anions to cations, so they compare only between sites with like neighbours, and to about 0.03 electron. A positive imbalance makes Vzz more positive, but uneven p orbitals, which aren't counted, often outweigh it.", "At P and S, a coarser mesh of k-points may change the gradient by up to a quarter, or by 0.04 × 10²¹ V/m² where it is small.", "The remaining notes are on the crystal's structure and ground state.", "The crystal lies 59 meV per atom above another structure of this formula, one from the Materials Project in space group P4_2/mnm.", "The magnetic order is undecided, since the lowest states are too close to rank with confidence."]}, "run_times": {"this_property": ["r²SCAN+rVV10 single point with electric field gradients, 2 runs (10 atoms, spin-polarised): 27 s (11×11×11 k-mesh) and 2.3 min (2,560 k-points) on 16 vCPUs.", "r²SCAN+rVV10 single point (10 atoms, 648 k-points, spin-polarised): 61 s on 16 vCPUs (Intel Xeon).", "Together these used 60 vCPU-minutes."]}}